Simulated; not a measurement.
{"formula": "U2Ir3Si5", "space_group": "Ibam", "property": "Bader charges", "method": {"name": "r²SCAN, with Bader's analysis of the density", "program": "our DFT code", "known_error": "In our tests on over 100 crystals, our DFT code's and VASP's mean charges of an element differed by 0.01 e in the median, and by about 0.3 e at most, in perchlorates, where our DFT code's match a calculation with all the electrons."}, "notes": ["Sites are numbered by element in the order of the structure's list, and are given only where an element's atoms differ by 0.05 e or more.", "A Bader charge is not an oxidation state: in a salt it's usually smaller, and in an alloy it also counts how the atoms share the space.", "Our own script averages the atoms' charges, and gives any maximum of the density on a bond between two like atoms of a non-metal or metalloid to those atoms.", "Electrons between the atoms, as in an electride, count as an atom's unless the density has a maximum there.", "The values leave out spin–orbit coupling.", "The remaining notes are on the crystal's structure and ground state.", "A partly filled 5f shell has several states in r²SCAN, and a calculation can end in one that is up to 0.1 eV per atom above the lowest, with another gap and another ranking of the magnetic orders. In our tests, r²SCAN's volumes for metals with moments on uranium ran from 4% too small to 7% too large.", "DFT can miss strong correlation in the 5f bands of uranium, so the real states at the Fermi level may be quite different.", "r²SCAN can give a metal moments that are too large, or that the real one lacks, and can choose the wrong order."], "caution": "The crystal's structure or ground state is in some doubt; see the notes after the results.", "structure": {"cell": {"a": 9.923, "b": 11.421, "c": 5.923}, "sites": [["U", "8j", 0.2264, 0.3678, 0], ["Ir", "4a", 0, 0, 0.25], ["Ir", "8j", 0.1139, 0.6403, 0], ["Si", "4b", 0.5, 0, 0.25], ["Si", "8g", 0, 0.2265, 0.25], ["Si", "8j", 0.1532, 0.1065, 0]], "relaxed_in": "r²SCAN", "starting_structure": "a calculated one from the Open Quantum Materials Database"}, "values": {"mean_charges_e": {"U": 1.65, "Ir": -1.92, "Si": 0.49}, "charges_of_unlike_sites_e": {"Ir1": -1.59, "Ir2": -2.09, "Si1": 0.66, "Si2": 0.46, "Si3": 0.44}, "mean_basin_volumes_Å3": {"U": 19.6, "Ir": 22.2, "Si": 12.4}}, "ground_state": {"method": "r²SCAN", "program": "our DFT code", "energy_above_hull_meV_per_atom": 0, "magnetic_order": "antiferromagnetic"}, "notes_on_the_results": {"notes": ["The remaining notes are on the crystal's structure and ground state.", "The ground state's moments on uranium are the spins alone, without the orbital moments that spin–orbit coupling brings. The real moments on uranium, and their order, may be quite different, and in many such metals they vanish.", "Against the structure on which the magnetic orders were first compared, the lowest one's relaxation strains the crystal by up to 1.3% and shifts atoms by up to 0.06 Å.", "Spin–orbit coupling takes the ground state's density of states at the Fermi level from 0.53 to 0.64 per eV per atom."]}, "run_times": {"this_property": ["Our DFT code, r²SCAN single point with Bader charges (20 atoms, 288 k-points, spin-polarised): 14 min on 16 vCPUs (AMD EPYC)."]}}